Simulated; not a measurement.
{"formula": "Ta8Rh", "space_group": "I4/mmm", "property": "electric field gradients and quadrupole couplings", "method": {"name": "r²SCAN", "program": "dft", "known_error": "In our tests on 74 crystals, 83 quadrupole couplings of various elements lay typically 10% from the measured ones, and within 25% four times in five, though small ones can be far off."}, "notes": ["The gradients are for atoms at rest. Vzz is the tensor's principal value of largest size. A coupling is the size of eQVzz/h, for the isotope's tabulated quadrupole moment Q (Stone, IAEA, INDC(NDS)-0833, 2021). A site's number counts its element's sites in the structure's order.", "Spin–orbit coupling is left out, which can move the gradients at and beside Ta. In our tests it moved some heavy elements' by next to nothing, and Bi's in Bi₂Se₃ by over half."], "caution": "Some of these results are doubtful; see the notes after them.", "values": {"sites": {"Ta1": {"Vzz_1e21_V_per_m2": -1.22, "asymmetry": 0.51, "Vzz_axis": "at right angles to c", "isotope": "181Ta", "quadrupole_coupling_size_MHz": 93.6, "highest_NQR_line_MHz": 19.5}, "Ta2": {"Vzz_1e21_V_per_m2": 10.9, "asymmetry": 0.03, "Vzz_axis": "at right angles to c", "isotope": "181Ta", "quadrupole_coupling_size_MHz": 835, "highest_NQR_line_MHz": 179}, "Rh": {"Vzz_1e21_V_per_m2": 9.95, "asymmetry": 0.0}}}, "structure": {"cell": {"a": 9.713, "c": 3.33}, "sites": [["Ta", "8h", 0.335, 0.335, 0], ["Ta", "8i", 0.3322, 0, 0], ["Rh", "2a", 0, 0, 0]], "relaxed_in": "r²SCAN", "starting_structure": "a calculated one from the Alexandria database"}, "ground_state": {"method": "r²SCAN", "program": "dft", "energy_above_hull_meV_per_atom": 2, "magnetic_order": "none"}, "notes_on_the_results": {"notes": ["At Ta1, a coarser mesh of k-points changes the gradient by 12%.", "By Löwdin's projections, Ta1's d orbitals hold 4.04 electrons, and dxy + dx²−y² − (dxz + dyz)/2 − dz² is −0.16, with z along the axis of Vzz; Ta2's d orbitals hold 4.18 electrons, and dxy + dx²−y² − (dxz + dyz)/2 − dz² is −0.02, with z along the axis of Vzz. These counts move charge from anions to cations, so they compare only between sites with like neighbours, and to about 0.03 electron. A positive imbalance makes Vzz more positive, but uneven p orbitals, which aren't counted, often outweigh it.", "At Rh, a coarser mesh of k-points may change the gradient by up to a quarter, or by 0.04 × 10²¹ V/m² where it is small."]}, "run_times": {"this_property": ["r²SCAN single point with electric field gradients (9 atoms, 2,592 k-points): 25 s on 16 vCPUs (Intel Xeon).", "r²SCAN single point with electric field gradients (9 atoms, 1,280 k-points): 23 s on 4 vCPUs (AMD EPYC).", "r²SCAN single point (9 atoms, 648 k-points): 23 s on 4 vCPUs (AMD EPYC).", "Together these used 9.7 vCPU-minutes."]}}